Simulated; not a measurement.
{"formula": "Sr12Fe8O27", "space_group": "P-1", "property": "orbital make-up of the electronic states", "method": {"name": "r²SCAN+U (U = 2.5 eV on Fe), with Löwdin's projections of the states", "program": "our DFT code", "known_error": "In our tests on eleven compounds of Cr to Ni, VASP's U, which acts on other orbitals than our DFT code's, gave the d states 1 to 9 points more of the valence edge, in one made the lowest empty state another band's, and moved the d states' centre up by up to 0.4 eV and the anion's p down by up to 0.6 in the five where those were compared, while another choice of orbitals often changes a share by 10 to 60% of itself."}, "notes": ["Our DFT code projects the states on free atoms' orbitals, made orthogonal by Löwdin's method, and our own script averages over energy, so counts and shares are approximate.", "A shell's centre is the mean energy of the middle 80% of its filled states, over all its element's atoms, and its marks are the means around their 10% and 90% points. Its count includes its share of the bonds, so a formally empty shell has one too.", "What a shell has below the lowest energy that is counted, as in the 2s bands of N, O and F, is left out, so its count can be short.", "Energies are from the Fermi level, and states are counted down to −12 eV. A shell may have gaps between its marks, so its centre is a mean and needn't be a level. Weight in a distant band can pull a mark far out, and the centre too.", "The U lowers the filled states of the shell that it acts on and raises the empty ones, so these figures depend on its size.", "Densities of states are of both spins, and are converged to about 5%, except beside narrow peaks and in dips. Those at the Fermi level are averaged over about 0.1 eV, so beside a steep edge they take in its tail.", "The rest of the states lies in shells that aren't named, such as most elements' outer s, or in no orbital, as between the atoms. Most metals' empty p shells aren't projected on, so their neighbours' counts and shares take in part of that weight.", "The empty d shell of Sr is projected on for the shares, and not for the counts.", "The d shell of Sr is wide enough to take in part of the neighbours' states, so its weight at the Fermi level can be too high.", "The remaining notes are on the crystal's structure and ground state.", "r²SCAN+U can choose the wrong magnetic order, or give one to a crystal that really has none."], "caution": "The crystal's structure or ground state is in some doubt; see the notes after the results.", "structure": {"cell": {"a": 7.74, "b": 8.645, "c": 10.436, "alpha": 94.73, "beta": 100.7, "gamma": 116.58}, "sites": [["Sr", "2i", 0.0137, 0.3432, 0.366], ["Sr", "2i", 0.113, 0.7423, 0.9999], ["Sr", "2i", 0.2373, 0.1594, 0.634], ["Sr", "2i", 0.2602, 0.84, 0.3627], ["Sr", "2i", 0.3705, 0.2573, 1], ["Sr", "2i", 0.4886, 0.6586, 0.6342], ["Fe", "2i", 0.0714, 0.0481, 0.192], ["Fe", "2i", 0.179, 0.4539, 0.8062], ["Fe", "2i", 0.3239, 0.5501, 0.1937], ["Fe", "2i", 0.4218, 0.948, 0.7932], ["O", "1a", 0, 0, 0], ["O", "2i", 0.0527, 0.1997, 0.8081], ["O", "2i", 0.0717, 0.5474, 0.1914], ["O", "2i", 0.1122, 0.413, 0.6143], ["O", "2i", 0.1418, 0.0965, 0.3834], ["O", "2i", 0.194, 0.9548, 0.8204], ["O", "2i", 0.1958, 0.2955, 0.192], ["O", "2i", 0.2474, 0.4958, 0.0004], ["O", "2i", 0.3133, 0.7154, 0.8219], ["O", "2i", 0.3294, 0.0454, 0.1815], ["O", "2i", 0.3477, 0.8998, 0.6037], ["O", "2i", 0.4006, 0.6042, 0.3856], ["O", "2i", 0.429, 0.4527, 0.8097], ["O", "2i", 0.4475, 0.8047, 0.1788]], "relaxed_in": "r²SCAN+U (U = 2.5 eV on Fe)", "starting_structure": "a calculated one from the Materials Project"}, "values": {"filled_shells": {"Fe 3d": {"electrons_per_atom": 5.6, "centre_eV": -6.08, "lower_mark_eV": -7.5, "upper_mark_eV": -2.4}, "O 2p": {"electrons_per_atom": 5.2, "centre_eV": -2.64, "lower_mark_eV": -5.4, "upper_mark_eV": -1.1}}, "states_at_the_fermi_level_per_eV_per_atom": 0.081, "mean_states_per_eV_per_atom_in_ranges_from_the_fermi_level": {"−1.5 to 0 eV": 0.47, "−0.3 to 0 eV": 0.091, "0 to 0.3 eV": 0.094, "0 to 1.5 eV": 0.1}, "shares_at_the_fermi_level_percent": {"O 2p": 70, "Fe 3d": 22, "Sr 4d": 1, "the rest": 6}, "states_at_the_fermi_level_per_eV_per_atom_of_its_element": {"Sr 4d": 0.004, "Fe 3d": 0.1, "O 2p": 0.099}}, "ground_state": {"method": "r²SCAN+U", "program": "our DFT code", "energy_above_hull_meV_per_atom": 0, "magnetic_order": "ferromagnetic", "kind_of_order_is_decided_in_this_method": false}, "notes_on_the_results": {"notes": ["Within 1.5 eV of the Fermi level the density of states, per eV and atom and averaged over about 0.1 eV, is highest (1.06) at −1.35 eV. Within 1.5 eV of the Fermi level it is lowest (0.035) at +0.55 eV.", "The remaining notes are on the crystal's structure and ground state.", "The magnetic order is undecided, since the lowest states are too close to rank with confidence.", "The electrons with a U may settle in several states, and this is the lowest that a search found in this cell.", "The crystal comes out as a metal with its U, which suits insulators: a U favours moments, and an order of charges or orbitals that would open a gap can be missed."]}, "run_times": {"this_property": ["Our DFT code, r²SCAN+U single point with density of states, 2 runs (47 atoms, 120 k-points, 630-point k-mesh for the density of states, spin-polarised): 21 to 28 min each on 16 vCPUs (AMD EPYC).", "Of these, the runs added for the analysis of the shells (methods run: r²SCAN+U) used 5.6 vCPU-hours.", "Of these, the runs added for the analysis of the Fermi level (methods run: r²SCAN+U) used 7.5 vCPU-hours.", "A calculation may also rest on runs that weren't added for it."]}}